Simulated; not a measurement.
{"formula": "SrCuScS3", "space_group": "Cmcm", "property": "point defect", "of": {"defect": "Sc on Cu's site"}, "method": {"name": "HSE06 supercell at one k-point, with the atoms held where r²SCAN left them after a search in PBEsol, and corrected for its size", "program": "VASP 6.6.1, with our DFT code for the band gap and the permittivities, and pydefect 0.10.1 for the correction"}, "notes": ["Charges from +2 to 0 were calculated, in a supercell of 60 atoms whose images lie 9.7 Å apart. There, at one mean-value k-point, away from Γ, VASP relaxed eight defect structures with PBEsol, and then, with r²SCAN, the best at each charge that the defect held. A relaxation stops, often at its first step in the second functional, once it is predicted to gain under 4 meV more in the first or 8 meV in the second, and that gain is counted. One that runs out of steps may have up to 50 meV left. The size correction (after Kumagai and Oba) uses a static permittivity of 13 to 21 by axis.", "Where Sc has a partly filled d or f shell, its levels are less sure, since its structures and spins come from semilocal functionals, and a hybrid too can misplace such a shell.", "Only the nearest neighbours are listed, so longer bonds may be left out.", "The remaining notes are on the crystal's structure and ground state.", "r²SCAN puts Cu's and Ag's filled d levels too high, so such a compound's gap is typically 0.6 to 1.1 eV too narrow, and can close."], "caution": "Some of these results are doubtful; see the notes after them.", "values": {"host_band_gap_eV": 1.89, "stable_charges": null, "transition_levels": [{"charges": "+2/+1", "above_valence_band_eV": null, "below_conduction_band_eV": null}, {"charges": "+1/0", "above_valence_band_eV": null, "below_conduction_band_eV": null}]}, "structure": {"cell": {"a": 3.827, "b": 12.906, "c": 9.744}, "sites": [["Sr", "4c", 0, 0.2522, 0.25], ["Cu", "4c", 0, 0.5292, 0.25], ["Sc", "4a", 0, 0, 0], ["S", "4c", 0, 0.9275, 0.25], ["S", "8f", 0, 0.3679, 0.5587]], "relaxed_in": "r²SCAN", "starting_structure": "a calculated one, made by putting other elements into a structure from the Materials Project or the Crystallography Open Database and relaxing it with the learned potential PET-OMat"}, "ground_state": {"method": "r²SCAN", "program": "our DFT code", "energy_above_hull_meV_per_atom": 0, "magnetic_order": "none"}, "notes_on_the_results": {"notes": ["VASP then ran HSE06 on two of the defect's structures and on the perfect cell, with the atoms held. Those are the states that were stable in r²SCAN or might become so, with any other spin that lay lowest in PBEsol but that neither of the two could hold, and the hybrid hasn't tested any other charge. The valence-band top is the perfect cell's highest level, moved by r²SCAN's step from its k-point to the true top, and the gap of 1.9 eV is HSE06's by our DFT code.", "As the Fermi level rises through the gap, the defect's charge seems to go from +2 to +1, then 0. (+2/+1) isn't settled: at a charge of +1, the study in r²SCAN, with self-interaction taken out, traps its electron, and the hybrid binds it less than that study does, and by under 0.6 eV if at all, on a structure from that study. (+1/0) isn't settled: at a charge of +1, the study in r²SCAN, with self-interaction taken out, traps its electron, and the hybrid binds it less than that study does, and by under 0.6 eV if at all, on a structure from that study. It isn't known whether the defect can turn negative.", "Counting from the valence-band top, the study from r²SCAN's energies, in the same gap, has (+2/+1) at 1.55 eV; (+1/0) not settled. That study's energy at a charge of +1 isn't plain r²SCAN's, whose self-interaction tends to spread a carrier. The trapped electron's energy is taken from its orbital, as calculated in the same structure without that carrier. Not all of that study's levels are settled.", "At a charge of +2, it has 4 S at 2.38 Å, where Cu had 4 S at 2.29 to 2.32 Å.", "With self-interaction taken out, the study in r²SCAN traps an electron 0.34 eV from the conduction-band bottom, at a charge of +1. Methods can differ by half an eV or more on such a carrier, even on one structure.", "These further numbers aren't settled. A state at a charge of +1 isn't counted, since a carrier is bound less than in r²SCAN with its self-interaction taken out. If it is counted, then by HSE06's own states, at +2 and +1, (+2/+1) lies 0.16 eV below the conduction-band bottom."], "on_the_method": {"known_error": "This sort of defect wasn't checked systematically, but donors' levels deeper than 0.1 eV were 0.3 eV from measured ones on average, and anion vacancies' 0.5 eV."}}, "run_times": {"this_property": ["Our DFT code, r²SCAN single point (12 atoms, 48 k-points): 9 s on 4 vCPUs (Intel Xeon).", "Our DFT code, HSE06 single point with band energies (12 atoms, 96 k-points, bands at 1 k-point): 73 s on 16 vCPUs (AMD EPYC).", "Our DFT code, r²SCAN single point with band energies (12 atoms, 96 k-points, bands at 4 k-points): 16 s on 4 vCPUs (Intel Xeon).", "Our DFT code, r²SCAN DFPT Γ-point phonons, permittivity and Born charges with their ground state (12 atoms, 96 k-points, further k-points of its own for the field's response): 53 s on 16 vCPUs (AMD EPYC).", "pydefect, finite-size charge corrections, 10 runs: 2 to 5 s each on 4 vCPUs, summing to 29 s.", "Its runs, timed or not, include those on the perfect crystal, and the semilocal search for the defect's structures."]}}